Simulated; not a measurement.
{"material": "amorphous Zn₇₈W₁₅In₇ oxide", "family": "amorphous oxide semiconductors", "design": {"base": "Zn", "second": "In", "second_percent": 7, "third": "W", "third_percent": 15, "fourth": null, "fourth_percent": 0}, "nominal_atomic_percent": {"In": 3.0, "O": 57.17, "W": 6.42, "Zn": 33.4}, "method": "One cell of this glass, which learned potentials quenched from the melt and DFT then relaxed. One cell's values scatter about the glass's. Springs kept the hot anions from pairing. So fast a quench leaves more disorder than a real glass has, and the composition may really crystallise or unmix. VASP then calculated the cells in r²SCAN+rVV10 at one k-point, without spin. A cell counts as relaxed if no force is over 0.15 eV/Å. A learned potential proposes how the ions follow a strain or a field, and directions in which it slides are pinned. That can leave one cell's modulus a fifth too high. The moduli are Voigt's averages, an upper bound. Neighbours are counted within 1.32 times the cation's usual distance to its three nearest anions, and their means are over the cations. The mean bond length averages each kind of bond's median. The formation energy is from the elements' crystals and molecules, whose runs had their own cutoff and k-meshes, with no correction. The electrons' responses are plain r²SCAN's. ε∞ is from our DFT code, by perturbation theory on a 3×3×3 mesh, with the cells as VASP had relaxed them. The ions' part of κ is VASP's, with Born charges from a finite field at one k-point. The spectrum is VASP's, of independent electrons on a 3×3×3 mesh, with the empty bands raised by HSE06's shift. Tauc's line is fitted where α is 30,000 to 200,000 per cm, and no gap is given where it ends well below the cells' lowest transitions. The index is at 633 nm, from our DFT code's ε∞, with that spectrum's dispersion.", "check_against_measurements": {"summary": "Against measurements on dense films and bulk glasses of oxides and oxynitrides, this method's mean error, and its root-mean-square error in a change, were: density 1% low and 5% (45 cases); Young's modulus 18% low and 21% (29 cases); index 1% high and 3% (34 cases); dielectric constant κ 3% low and 37% (76 cases); Tauc gap 13% low and 23% (31 cases, and 1 with no value). Over amorphous materials of all sorts, they were 1% high and 2% for 50 bond lengths, and 1% high and 13% for 53 coordination numbers. No formation energy or thermal conductivity was compared. Those cases had ε∞ from VASP's finite field at one k-point, so the index and κ with our DFT code's ε∞ haven't been compared with measurements.", "properties": {"density": {"bar": "met", "least_change_taken_as_resolved": "12%"}, "Young's modulus": {"bar": "missed, with an error in a change of 21% (23% among films), against a bar of 11% and 64% for predicting no change", "least_change_taken_as_resolved": "26%"}, "refractive index": {"bar": "missed, with an error in a change of 4.1% among films, against a bar of 3.5% and 19% for predicting no change", "least_change_taken_as_resolved": "7%"}, "dielectric constant κ": {"bar": "missed, with an error in a change of 37% (45% among films), against a bar of 15% and 90% for predicting no change", "least_change_taken_as_resolved": "57%"}, "mean bond length": {"bar": "missed, with an error in a change of 2.7% among films, against a bar of 2% and 22% for predicting no change", "least_change_taken_as_resolved": "4%"}, "mean coordination number": {"bar": "missed, with an error in a change of 13% (15% among films), against a bar of 10% and 69% for predicting no change", "least_change_taken_as_resolved": "17%"}}}, "atoms_in_the_cell": {"In": 2, "O": 58, "W": 7, "Zn": 34}, "density_g_per_cm3": 6.316, "youngs_modulus_gpa": 88.565, "mean_coordination": 4.581, "mean_bond_length_angstrom": 1.974, "formation_energy_ev_per_atom": -1.767, "static_dielectric_constant": 15.142, "refractive_index": 2.113, "bulk_modulus_gpa": 99.552, "shear_modulus_gpa": 32.76, "electronic_dielectric_constant": 4.25, "hse06_gap_between_levels_at_gamma_ev": 3.371, "failures": [], "structure_from_the_learned_potential": {"cubic_cell_side_angstrom": 10.761, "positions_angstrom": {"In": [[7.411, 10.064, 9.843], [10.744, 5.818, 8.69]], "O": [[10.337, 4.554, 10.276], [4.164, 0.553, 7.331], [10.327, 6.961, 1.612], [0.174, 7.777, 7.422], [4.996, 5.055, 2.948], [3.209, 2.862, 2.953], [9.522, 2.727, 4.401], [9.287, 9.863, 6.352], [8.678, 5.759, 8.215], [10.027, 2.462, 6.928], [9.751, 1.56, 1.151], [7.7, 7.717, 3.296], [1.537, 3.545, 5.107], [4.595, 5.935, 0.314], [3.268, 8.393, 8.483], [8.37, 4.58, 2.282], [4.697, 0.598, 4.784], [2.159, 2.962, 7.777], [1.007, 1.665, 9.908], [5.6, 6.213, 5.786], [7.658, 4.618, 6.022], [7.208, 2.765, 8.469], [7.015, 4.266, 10.631], [6.534, 1.109, 10.538], [4.716, 10.649, 2.213], [1.847, 0.124, 2.189], [0.868, 10.462, 7.714], [3.285, 5.439, 7.86], [1.746, 0.766, 5.203], [8.719, 8.547, 8.826], [0.196, 9.218, 9.991], [0.403, 3.94, 2.003], [3.437, 0.637, 10.508], [7.977, 6.82, 0.25], [10.337, 5.767, 4.488], [10.025, 9.756, 3.519], [0.608, 5.058, 6.911], [3.986, 9.029, 6.072], [4.611, 3.066, 9.22], [4.005, 3.583, 5.807], [6.074, 6.693, 8.327], [4.531, 7.899, 3.195], [2.476, 5.572, 2.397], [7.641, 0.392, 3.524], [6.343, 9.332, 5.246], [5.178, 3.092, 1.139], [6.348, 2.899, 3.932], [8.51, 9.614, 0.809], [2.617, 6.089, 5.518], [8.096, 7.419, 6.104], [6.943, 1.037, 6.374], [1.494, 8.213, 4.213], [6.196, 9.75, 8.076], [2.97, 8.714, 0.765], [5.853, 8.672, 0.071], [2.75, 3.913, 0.267], [9.161, 0.287, 8.867], [1.513, 6.437, 10.028]], "W": [[2.497, 4.303, 6.605], [7.382, 6.15, 7.03], [3.771, 4.129, 1.868], [5.585, 10.568, 6.508], [3.249, 10.454, 1.211], [6.21, 2.771, 9.923], [10.051, 9.361, 7.861]], "Zn": [[1.015, 4.653, 3.635], [8.464, 1.618, 7.608], [3.245, 1.943, 4.79], [5.066, 8.404, 9.058], [0.584, 1.675, 8.046], [0.728, 6.895, 5.673], [7.829, 1.937, 4.773], [0.075, 8.122, 2.924], [6.132, 7.446, 4.399], [5.855, 1.114, 3.253], [3.24, 5.487, 9.779], [9.713, 4.266, 5.817], [10.436, 0.312, 10.515], [4.567, 7.578, 1.283], [8.261, 9.477, 4.544], [9.035, 0.128, 2.216], [1.892, 8.335, 9.799], [6.36, 6.161, 10.204], [5.619, 4.384, 4.988], [2.959, 6.902, 3.77], [8.775, 5.069, 0.415], [1.085, 10.172, 4.121], [0.259, 1.905, 5.272], [9.535, 2.996, 2.505], [8.962, 6.21, 3.169], [3.934, 7.12, 6.735], [2.861, 2.334, 9.654], [7.273, 8.206, 1.485], [0.878, 5.613, 0.971], [0.366, 2.95, 0.361], [2.689, 9.945, 7.263], [9.576, 8.046, 0.078], [4.305, 9.526, 4.183], [6.598, 3.988, 2.308]]}}, "structure_relaxed_by_dft": {"cubic_cell_side_angstrom": 10.706, "positions_angstrom": {"In": [[7.349, 9.998, 9.783], [10.674, 5.765, 8.639]], "O": [[10.289, 4.463, 10.194], [4.132, 0.587, 7.306], [10.284, 6.916, 1.594], [0.168, 7.72, 7.383], [4.989, 5.042, 2.936], [3.196, 2.856, 2.954], [9.5, 2.67, 4.39], [9.243, 9.81, 6.282], [8.615, 5.716, 8.198], [9.964, 2.47, 6.914], [9.671, 1.569, 1.129], [7.678, 7.696, 3.295], [1.555, 3.476, 5.08], [4.556, 5.842, 0.339], [3.225, 8.353, 8.367], [8.363, 4.577, 2.294], [4.704, 0.642, 4.755], [2.145, 2.93, 7.77], [1.034, 1.594, 9.902], [5.569, 6.193, 5.777], [7.612, 4.585, 5.976], [7.191, 2.842, 8.467], [6.972, 4.249, 10.674], [6.486, 1.093, 10.475], [4.678, 10.552, 2.217], [1.819, 0.177, 2.158], [0.823, 10.43, 7.703], [3.292, 5.415, 7.818], [1.785, 0.707, 5.265], [8.635, 8.496, 8.768], [0.168, 9.148, 9.923], [0.42, 3.914, 2.012], [3.475, 0.6, 10.423], [7.935, 6.779, 0.268], [10.305, 5.756, 4.473], [10.002, 9.712, 3.482], [0.61, 5.001, 6.868], [3.944, 9.031, 5.993], [4.585, 3.107, 9.165], [4.005, 3.563, 5.802], [6.025, 6.652, 8.292], [4.534, 7.854, 3.166], [2.473, 5.557, 2.369], [7.586, 0.374, 3.494], [6.302, 9.287, 5.221], [5.13, 3.027, 1.117], [6.342, 2.892, 3.875], [8.46, 9.565, 0.796], [2.604, 6.049, 5.485], [8.073, 7.386, 6.081], [6.915, 1.065, 6.367], [1.528, 8.201, 4.178], [6.144, 9.695, 8.024], [2.904, 8.645, 0.764], [5.793, 8.612, 0.07], [2.704, 3.864, 0.271], [9.094, 0.282, 8.821], [1.493, 6.389, 9.962]], "W": [[2.485, 4.274, 6.592], [7.328, 6.116, 6.994], [3.758, 4.114, 1.85], [5.545, 10.539, 6.461], [3.217, 10.386, 1.188], [6.164, 2.774, 9.908], [9.982, 9.307, 7.812]], "Zn": [[1.033, 4.627, 3.642], [8.395, 1.65, 7.61], [3.238, 1.949, 4.775], [4.996, 8.37, 8.996], [0.535, 1.7, 8.073], [0.743, 6.894, 5.64], [7.787, 1.909, 4.758], [0.127, 8.088, 2.881], [6.098, 7.404, 4.373], [5.823, 1.135, 3.176], [3.217, 5.425, 9.722], [9.658, 4.238, 5.769], [10.362, 0.283, 10.479], [4.511, 7.504, 1.269], [8.225, 9.41, 4.52], [8.989, 0.135, 2.204], [1.864, 8.286, 9.687], [6.322, 6.131, 10.166], [5.591, 4.357, 4.955], [2.979, 6.865, 3.759], [8.761, 5.029, 0.415], [1.097, 10.155, 4.079], [0.279, 1.862, 5.301], [9.486, 2.977, 2.504], [8.946, 6.203, 3.151], [3.894, 7.126, 6.707], [2.875, 2.29, 9.592], [7.22, 8.173, 1.495], [0.886, 5.574, 0.966], [0.423, 2.909, 0.39], [2.61, 9.997, 7.087], [9.518, 7.99, 0.073], [4.311, 9.509, 4.124], [6.586, 4.002, 2.27]]}}, "run_times": ["melt and quench on the learned potential PET-MAD-S 1.6, 6 runs (100 to 102 atoms): 8,297 to 13,241 s each on 4 vCPUs (AMD EPYC).", "r²SCAN response to a field in our DFT code, 4 runs (100 to 102 atoms): 30 to 32 s each on one H100."]}